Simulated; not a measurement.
{"material": "amorphous P₀.₇Ga₀.₃O₂.₂ on GaN", "family": "amorphous insulators on GaN and silicon carbide", "design": {"channel": "GaN", "host": "P", "guest": "Ga", "share": 0.3, "nitrogen": 0}, "what": "one periodic stack of amorphous P₀.₇Ga₀.₃O₂.₂ and GaN(0001), with two interfaces", "formula": "Ga131H18N120O88P25", "method": "Quenched from the melt with the learned potential PET-MAD, and partly relaxed in r²SCAN with the channel's inner planes held. The barriers use this stack's line-up, HSE06 edges for the channel, and dielectric-dependent PBE0 edges for the vibrating glass. The channel is two mirrored halves, whose backs are capped with hydrogen and face each other across a gap.", "check_against_measurements": {"summary": "Barriers for holes were compared with 18 photoemission values from three groups, mostly of simple oxides on GaN. A change of insulator within one group's values was 0.63 eV off, against 1.03 eV for predicting no change, but among the metal oxides alone it was hardly better than predicting no change. Barriers for electrons failed the same check (1.6 eV off, no better than no change), and oxynitrides, the interface's own dipole and the other properties are unchecked.", "properties": {"barrier for holes": {"bar": "missed, with an error in a change of 0.63 eV, where 0.5 was allowed and predicting no change gives 1.03", "least_change_taken_as_resolved": "0.65 eV"}}, "failed": {"barrier for electrons": "an error in a change of 1.63 eV, against a bar of 0.50 and 1.60 for predicting no change"}}, "known_limit": "Against 12 measured cases on GaN and SiC, ten of this method's conduction edges were within about 0.8 eV, as often high as low. MgO's was about 3 eV too low, and that of an oxide of Al and Ti 1.5 eV too high. So a change in the barrier for electrons between insulators was no better than predicting none.", "caveats": ["By our own rule, a cell is partly crystallised if its cations' strongest Bragg peak is over half a perfect crystal's. Glassy ones have 0.15 to 0.4 of it, and some lie between.", "The hybrid's gaps of these glasses can miss those of real films by about 2 eV either way. Silica's is 9.9 eV against a measured 8.9 (Afanas'ev and Stesmans, 2000), and MgO's barriers on GaN are 2.3 eV for holes and 0.1 for electrons, against a measured 1.2 and 2.8 (Supardan and colleagues, 2019)."], "quench_ps": 13.8, "partly_crystallised": false, "strongest_bragg_peak_of_the_cations": 0.293, "barriers_ev": {"electrons": 4.436, "holes": 0.873}, "r2scan_gap_at_one_k_point_ev": 0.17, "largest_force_left_ev_angstrom": 0.265, "structure_from_learned_potential": {"lattice_angstrom": [[9.567, 5.524, 0.0], [-9.567, 5.524, 0.0], [0.0, 0.0, 50.943]], "sites_fractional": [["Ga", 0.9996, 0.4966, 0.5496], ["Ga", 0.1673, 0.8338, 0.5496], ["Ga", 0.0002, 0.9969, 0.5504], ["Ga", 0.164, 0.3296, 0.5505], ["Ga", 0.3358, 0.6677, 0.5497], ["Ga", 0.3372, 0.1685, 0.5479], ["Ga", 0.5003, 0.4956, 0.5502], ["Ga", 0.6663, 0.8334, 0.5498], ["Ga", 0.5031, 0.9979, 0.5483], ["Ga", 0.6709, 0.3358, 0.549], ["Ga", 0.8378, 0.6709, 0.552], ["Ga", 0.8393, 0.1654, 0.5498], ["N", 0.1676, 0.6661, 0.5386], ["N", 0.3367, 0.0004, 0.5379], ["N", 0.1694, 0.1653, 0.5378], ["N", 0.333, 0.4977, 0.5394], ["N", 0.5003, 0.8323, 0.5364], ["N", 0.5028, 0.3329, 0.5365], ["N", 0.6657, 0.6646, 0.5393], ["N", 0.8335, 0.9956, 0.5374], ["N", 0.6708, 0.1667, 0.5389], ["N", 0.8354, 0.5033, 0.5381], ["N", 0.0034, 0.8349, 0.5374], ["N", 0.0016, 0.3325, 0.5368], ["Ga", 0.1667, 0.6664, 0.4997], ["Ga", 0.3333, 0.9997, 0.4992], ["Ga", 0.1663, 0.1663, 0.4995], ["Ga", 0.3331, 0.4993, 0.5001], ["Ga", 0.5002, 0.8329, 0.4988], ["Ga", 0.5005, 0.3336, 0.4987], ["Ga", 0.6671, 0.6665, 0.5002], ["Ga", 0.8334, 0.9992, 0.4995], ["Ga", 0.6679, 0.1669, 0.4996], ["Ga", 0.834, 0.5014, 0.4997], ["Ga", 1.0, 0.8337, 0.4995], ["Ga", 0.0003, 0.3333, 0.4992], ["N", 0.0, 0.5, 0.4872], ["N", 0.1667, 0.8333, 0.4872], ["N", 0.0, 0.0, 0.4872], ["N", 0.1667, 0.3333, 0.4872], ["N", 0.3333, 0.6667, 0.4872], ["N", 0.3333, 0.1667, 0.4872], ["N", 0.5, 0.5, 0.4872], ["N", 0.6667, 0.8333, 0.4872], ["N", 0.5, 0.0, 0.4872], ["N", 0.6667, 0.3333, 0.4872], ["N", 0.8333, 0.6667, 0.4872], ["N", 0.8333, 0.1667, 0.4872], ["Ga", 0.0, 0.5, 0.4488], ["Ga", 0.1667, 0.8333, 0.4488], ["Ga", 0.0, 0.0, 0.4488], ["Ga", 0.1667, 0.3333, 0.4488], ["Ga", 0.3333, 0.6667, 0.4488], ["Ga", 0.3333, 0.1667, 0.4488], ["Ga", 0.5, 0.5, 0.4488], ["Ga", 0.6667, 0.8333, 0.4488], ["Ga", 0.5, 0.0, 0.4488], ["Ga", 0.6667, 0.3333, 0.4488], ["Ga", 0.8333, 0.6667, 0.4488], ["Ga", 0.8333, 0.1667, 0.4488], ["N", 0.1667, 0.6667, 0.4362], ["N", 0.3333, 1.0, 0.4362], ["N", 0.1667, 0.1667, 0.4362], ["N", 0.3333, 0.5, 0.4362], ["N", 0.5, 0.8333, 0.4362], ["N", 0.5, 0.3333, 0.4362], ["N", 0.6667, 0.6667, 0.4362], ["N", 0.8333, 1.0, 0.4362], ["N", 0.6667, 0.1667, 0.4362], ["N", 0.8333, 0.5, 0.4362], ["N", 0.0, 0.8333, 0.4362], ["N", 1.0, 0.3333, 0.4362], ["Ga", 0.1667, 0.6667, 0.3978], ["Ga", 0.3333, 1.0, 0.3978], ["Ga", 0.1667, 0.1667, 0.3978], ["Ga", 0.3333, 0.5, 0.3978], ["Ga", 0.5, 0.8333, 0.3978], ["Ga", 0.5, 0.3333, 0.3978], ["Ga", 0.6667, 0.6667, 0.3978], ["Ga", 0.8333, 1.0, 0.3978], ["Ga", 0.6667, 0.1667, 0.3978], ["Ga", 0.8333, 0.5, 0.3978], ["Ga", 0.0, 0.8333, 0.3978], ["Ga", 1.0, 0.3333, 0.3978], ["N", 0.0, 0.5, 0.3853], ["N", 0.1667, 0.8333, 0.3853], ["N", 0.0, 0.0, 0.3853], ["N", 0.1667, 0.3333, 0.3853], ["N", 0.3333, 0.6667, 0.3853], ["N", 0.3333, 0.1667, 0.3853], ["N", 0.5, 0.5, 0.3853], ["N", 0.6667, 0.8333, 0.3853], ["N", 0.5, 0.0, 0.3853], ["N", 0.6667, 0.3333, 0.3853], ["N", 0.8333, 0.6667, 0.3853], ["N", 0.8333, 0.1667, 0.3853], ["Ga", 0.0, 0.5, 0.3468], ["Ga", 0.1667, 0.8333, 0.3468], ["Ga", 0.0, 0.0, 0.3468], ["Ga", 0.1667, 0.3333, 0.3468], ["Ga", 0.3333, 0.6667, 0.3468], ["Ga", 0.3333, 0.1667, 0.3468], ["Ga", 0.5, 0.5, 0.3468], ["Ga", 0.6667, 0.8333, 0.3468], ["Ga", 0.5, 0.0, 0.3468], ["Ga", 0.6667, 0.3333, 0.3468], ["Ga", 0.8333, 0.6667, 0.3468], ["Ga", 0.8333, 0.1667, 0.3468], ["N", 0.1667, 0.6667, 0.3343], ["N", 0.3333, 1.0, 0.3343], ["N", 0.1667, 0.1667, 0.3343], ["N", 0.3333, 0.5, 0.3343], ["N", 0.5, 0.8333, 0.3343], ["N", 0.5, 0.3333, 0.3343], ["N", 0.6667, 0.6667, 0.3343], ["N", 0.8333, 1.0, 0.3343], ["N", 0.6667, 0.1667, 0.3343], ["N", 0.8333, 0.5, 0.3343], ["N", 0.0, 0.8333, 0.3343], ["N", 1.0, 0.3333, 0.3343], ["H", 0.3333, 1.0, 0.3142], ["H", 0.1667, 0.1667, 0.3142], ["H", 0.3333, 0.5, 0.3142], ["H", 0.5, 0.8333, 0.3142], ["H", 0.6667, 0.6667, 0.3142], ["H", 0.6667, 0.1667, 0.3142], ["H", 0.8333, 0.5, 0.3142], ["H", 0.0, 0.8333, 0.3142], ["H", 1.0, 0.3333, 0.3142], ["Ga", 0.9999, 0.504, 0.0007], ["Ga", 0.1661, 0.833, 0.0008], ["Ga", 0.9985, 0.0024, 0.9983], ["Ga", 0.1711, 0.3404, 0.9981], ["Ga", 0.3347, 0.664, 0.9992], ["Ga", 0.3377, 0.172, 0.0002], ["Ga", 0.5027, 0.4979, 0.0009], ["Ga", 0.6663, 0.837, 0.9996], ["Ga", 0.5009, 0.0025, 0.0009], ["Ga", 0.6659, 0.3332, 0.0018], ["Ga", 0.8342, 0.6677, 0.9993], ["Ga", 0.8337, 0.1692, 0.0033], ["N", 0.1706, 0.6678, 0.0128], ["N", 0.3329, 0.0013, 0.0117], ["N", 0.1656, 0.169, 0.0103], ["N", 0.3366, 0.4999, 0.0127], ["N", 0.4981, 0.8326, 0.0123], ["N", 0.5004, 0.3333, 0.0148], ["N", 0.6688, 0.6711, 0.0111], ["N", 0.835, 0.0001, 0.0129], ["N", 0.6658, 0.1677, 0.0142], ["N", 0.8322, 0.5017, 0.0131], ["N", 0.9997, 0.8379, 0.0121], ["N", 0.0032, 0.3376, 0.0119], ["Ga", 0.1679, 0.6669, 0.051], ["Ga", 0.3335, 0.0004, 0.0507], ["Ga", 0.1663, 0.1671, 0.05], ["Ga", 0.3338, 0.4999, 0.0508], ["Ga", 0.4995, 0.8326, 0.0507], ["Ga", 0.5001, 0.3333, 0.0519], ["Ga", 0.6673, 0.6674, 0.0504], ["Ga", 0.8338, 0.9991, 0.0511], ["Ga", 0.666, 0.1669, 0.0519], ["Ga", 0.8331, 0.5003, 0.0511], ["Ga", 0.9997, 0.8342, 0.0506], ["Ga", 0.0015, 0.3347, 0.0509], ["N", 0.0, 0.5, 0.0635], ["N", 0.1667, 0.8333, 0.0635], ["N", 0.0, 0.0, 0.0635], ["N", 0.1667, 0.3333, 0.0635], ["N", 0.3333, 0.6667, 0.0635], ["N", 0.3333, 0.1667, 0.0635], ["N", 0.5, 0.5, 0.0635], ["N", 0.6667, 0.8333, 0.0635], ["N", 0.5, 0.0, 0.0635], ["N", 0.6667, 0.3333, 0.0635], ["N", 0.8333, 0.6667, 0.0635], ["N", 0.8333, 0.1667, 0.0635], ["Ga", 0.0, 0.5, 0.102], ["Ga", 0.1667, 0.8333, 0.102], ["Ga", 0.0, 0.0, 0.102], ["Ga", 0.1667, 0.3333, 0.102], ["Ga", 0.3333, 0.6667, 0.102], ["Ga", 0.3333, 0.1667, 0.102], ["Ga", 0.5, 0.5, 0.102], ["Ga", 0.6667, 0.8333, 0.102], ["Ga", 0.5, 0.0, 0.102], ["Ga", 0.6667, 0.3333, 0.102], ["Ga", 0.8333, 0.6667, 0.102], ["Ga", 0.8333, 0.1667, 0.102], ["N", 0.1667, 0.6667, 0.1145], ["N", 0.3333, 1.0, 0.1145], ["N", 0.1667, 0.1667, 0.1145], ["N", 0.3333, 0.5, 0.1145], ["N", 0.5, 0.8333, 0.1145], ["N", 0.5, 0.3333, 0.1145], ["N", 0.6667, 0.6667, 0.1145], ["N", 0.8333, 1.0, 0.1145], ["N", 0.6667, 0.1667, 0.1145], ["N", 0.8333, 0.5, 0.1145], ["N", 0.0, 0.8333, 0.1145], ["N", 1.0, 0.3333, 0.1145], ["Ga", 0.1667, 0.6667, 0.1529], ["Ga", 0.3333, 1.0, 0.1529], ["Ga", 0.1667, 0.1667, 0.1529], ["Ga", 0.3333, 0.5, 0.1529], ["Ga", 0.5, 0.8333, 0.1529], ["Ga", 0.5, 0.3333, 0.1529], ["Ga", 0.6667, 0.6667, 0.1529], ["Ga", 0.8333, 1.0, 0.1529], ["Ga", 0.6667, 0.1667, 0.1529], ["Ga", 0.8333, 0.5, 0.1529], ["Ga", 0.0, 0.8333, 0.1529], ["Ga", 1.0, 0.3333, 0.1529], ["N", 0.0, 0.5, 0.1655], ["N", 0.1667, 0.8333, 0.1655], ["N", 0.0, 0.0, 0.1655], ["N", 0.1667, 0.3333, 0.1655], ["N", 0.3333, 0.6667, 0.1655], ["N", 0.3333, 0.1667, 0.1655], ["N", 0.5, 0.5, 0.1655], ["N", 0.6667, 0.8333, 0.1655], ["N", 0.5, 0.0, 0.1655], ["N", 0.6667, 0.3333, 0.1655], ["N", 0.8333, 0.6667, 0.1655], ["N", 0.8333, 0.1667, 0.1655], ["Ga", 0.0, 0.5, 0.2039], ["Ga", 0.1667, 0.8333, 0.2039], ["Ga", 0.0, 0.0, 0.2039], ["Ga", 0.1667, 0.3333, 0.2039], ["Ga", 0.3333, 0.6667, 0.2039], ["Ga", 0.3333, 0.1667, 0.2039], ["Ga", 0.5, 0.5, 0.2039], ["Ga", 0.6667, 0.8333, 0.2039], ["Ga", 0.5, 0.0, 0.2039], ["Ga", 0.6667, 0.3333, 0.2039], ["Ga", 0.8333, 0.6667, 0.2039], ["Ga", 0.8333, 0.1667, 0.2039], ["N", 0.1667, 0.6667, 0.2165], ["N", 0.3333, 1.0, 0.2165], ["N", 0.1667, 0.1667, 0.2165], ["N", 0.3333, 0.5, 0.2165], ["N", 0.5, 0.8333, 0.2165], ["N", 0.5, 0.3333, 0.2165], ["N", 0.6667, 0.6667, 0.2165], ["N", 0.8333, 1.0, 0.2165], ["N", 0.6667, 0.1667, 0.2165], ["N", 0.8333, 0.5, 0.2165], ["N", 0.0, 0.8333, 0.2165], ["N", 1.0, 0.3333, 0.2165], ["H", 0.3333, 1.0, 0.2365], ["H", 0.1667, 0.1667, 0.2365], ["H", 0.3333, 0.5, 0.2365], ["H", 0.5, 0.8333, 0.2365], ["H", 0.6667, 0.6667, 0.2365], ["H", 0.6667, 0.1667, 0.2365], ["H", 0.8333, 0.5, 0.2365], ["H", 0.0, 0.8333, 0.2365], ["H", 1.0, 0.3333, 0.2365], ["O", 0.1992, 0.3268, 0.6576], ["O", 0.0817, 0.871, 0.6361], ["O", 0.9871, 0.339, 0.6805], ["Ga", 0.5715, 0.4008, 0.6587], ["O", 0.6471, 0.1003, 0.8059], ["P", 0.6771, 0.3585, 0.7095], ["O", 0.1823, 0.3745, 0.9621], ["O", 0.1259, 0.4912, 0.6251], ["O", 0.4773, 0.9631, 0.5865], ["O", 0.5037, 0.9386, 0.8809], ["Ga", 0.0381, 0.3209, 0.6449], ["O", 0.2328, 0.107, 0.8173], ["O", 0.319, 0.2845, 0.8815], ["O", 0.9655, 0.1734, 0.9249], ["O", 0.3043, 0.1224, 0.7278], ["Ga", 0.0028, 0.7607, 0.6072], ["O", 0.8985, 0.0256, 0.8657], ["O", 0.8838, 0.4889, 0.6715], ["O", 0.3444, 0.6361, 0.9634], ["O", 0.1942, 0.0092, 0.7711], ["O", 0.9633, 0.5938, 0.6217], ["O", 0.0409, 0.0019, 0.7319], ["O", 0.2403, 0.7716, 0.6447], ["P", 0.8339, 0.1919, 0.9169], ["O", 0.5357, 0.01, 0.9647], ["O", 0.1696, 0.5262, 0.9265], ["O", 0.483, 0.4388, 0.5859], ["O", 0.5176, 0.3357, 0.9257], ["P", 0.9859, 0.472, 0.6147], ["P", 0.3641, 0.9028, 0.8934], ["P", 0.7635, 0.0647, 0.8149], ["O", 0.3708, 0.5831, 0.6564], ["O", 0.3862, 0.1777, 0.5864], ["P", 0.4544, 0.8125, 0.7084], ["O", 0.2378, 0.7685, 0.8808], ["Ga", 0.1823, 0.6846, 0.9139], ["O", 0.6909, 0.9291, 0.8308], ["O", 0.0189, 0.6781, 0.9248], ["P", 0.9198, 0.9173, 0.8818], ["O", 0.5951, 0.3133, 0.7339], ["O", 0.1321, 0.2889, 0.5858], ["O", 0.7469, 0.5253, 0.7063], ["O", 0.0616, 0.2938, 0.8689], ["O", 0.299, 0.7395, 0.6968], ["O", 0.3479, 0.0315, 0.8918], ["P", 0.3003, 0.112, 0.7926], ["P", 0.6715, 0.0163, 0.9568], ["Ga", 0.3366, 0.9978, 0.6013], ["P", 0.8366, 0.5982, 0.6802], ["O", 0.3861, 0.2564, 0.7789], ["P", 0.4949, 0.8302, 0.5972], ["O", 0.5961, 0.5546, 0.8886], ["O", 0.8042, 0.7748, 0.8743], ["O", 0.9985, 0.5417, 0.9656], ["Ga", 0.2368, 0.1066, 0.889], ["O", 0.3743, 0.2074, 0.9649], ["O", 0.135, 0.8065, 0.9651], ["Ga", 0.3914, 0.758, 0.6576], ["O", 0.9949, 0.1572, 0.626], ["O", 0.1641, 0.8592, 0.7339], ["O", 0.3509, 0.8506, 0.9222], ["Ga", 0.4169, 0.2861, 0.7443], ["O", 0.1753, 0.8602, 0.586], ["O", 0.8102, 0.1613, 0.8866], ["Ga", 0.439, 0.4122, 0.9035], ["O", 0.4922, 0.9165, 0.7288], ["O", 0.8017, 0.1442, 0.9679], ["O", 0.5157, 0.3235, 0.6263], ["Ga", 0.5325, 0.8622, 0.8512], ["P", 0.6326, 0.6495, 0.8647], ["P", 0.0058, 0.0575, 0.9318], ["O", 0.8591, 0.7191, 0.5859], ["O", 0.8619, 0.0826, 0.7945], ["P", 0.1669, 0.9993, 0.74], ["O", 0.6465, 0.3381, 0.5853], ["O", 0.1508, 0.104, 0.9229], ["O", 0.6992, 0.0472, 0.9264], ["O", 0.2186, 0.9235, 0.6791], ["O", 0.4997, 0.8386, 0.6263], ["P", 0.5147, 0.3339, 0.9553], ["O", 0.8677, 0.1511, 0.5848], ["O", 0.6498, 0.6054, 0.8388], ["O", 0.669, 0.8797, 0.9634], ["O", 0.3399, 0.0251, 0.636], ["O", 0.4721, 0.6787, 0.7166], ["O", 0.9592, 0.735, 0.6863], ["O", 0.98, 0.4614, 0.5844], ["O", 0.046, 0.5605, 0.7089], ["P", 0.3573, 0.5282, 0.7274], ["O", 0.3677, 0.6998, 0.5858], ["P", 0.3192, 0.4477, 0.6717], ["O", 0.4322, 0.8981, 0.8265], ["P", 0.9207, 0.1814, 0.8642], ["O", 0.3724, 0.493, 0.9274], ["O", 0.7316, 0.5802, 0.659], ["P", 0.2696, 0.5071, 0.9449], ["O", 0.0668, 0.9487, 0.8773], ["O", 0.2607, 0.5256, 0.7468], ["O", 0.5444, 0.722, 0.8674], ["O", 0.5276, 0.4718, 0.9661], ["O", 0.6315, 0.8535, 0.5851], ["Ga", 0.1476, 0.7702, 0.7039], ["P", 0.9995, 0.1564, 0.5965], ["O", 0.8802, 0.3346, 0.6279], ["P", 0.5142, 0.3283, 0.5968], ["O", 0.5329, 0.8573, 0.6814], ["P", 0.0024, 0.6739, 0.9546], ["O", 0.8696, 0.6768, 0.9631], ["O", 0.6036, 0.2968, 0.6834], ["O", 0.8461, 0.1826, 0.8387], ["O", 0.4374, 0.4157, 0.6748], ["O", 0.2709, 0.4579, 0.6999], ["O", 0.8978, 0.9338, 0.9126], ["O", 0.0076, 0.0273, 0.5864], ["O", 0.5136, 0.1538, 0.8401], ["O", 0.8495, 0.3242, 0.9247], ["P", 0.4962, 0.0554, 0.8194], ["O", 0.9772, 0.0137, 0.9602], ["P", 0.2159, 0.8957, 0.6503], ["P", 0.9468, 0.4336, 0.6939], ["O", 0.6386, 0.3206, 0.9659], ["O", 0.4109, 0.0554, 0.7942], ["O", 0.4408, 0.4528, 0.7318], ["O", 0.8091, 0.338, 0.7112]]}, "structure_after_r2scan": {"lattice_angstrom": [[9.567, 5.524, 0.0], [-9.567, 5.524, 0.0], [0.0, 0.0, 50.943]], "sites_fractional": [["Ga", 0.9984, 0.4972, 0.5503], ["Ga", 0.1655, 0.8343, 0.5504], ["Ga", 0.9985, 0.9971, 0.5511], ["Ga", 0.1623, 0.3294, 0.5514], ["Ga", 0.3336, 0.6673, 0.5503], ["Ga", 0.3364, 0.1685, 0.5487], ["Ga", 0.4984, 0.4954, 0.5507], ["Ga", 0.6645, 0.8336, 0.5508], ["Ga", 0.5009, 0.9974, 0.5493], ["Ga", 0.6693, 0.3361, 0.5496], ["Ga", 0.8358, 0.6711, 0.5523], ["Ga", 0.8373, 0.1655, 0.55], ["N", 0.1663, 0.667, 0.5389], ["N", 0.3355, 0.0006, 0.5383], ["N", 0.1684, 0.1655, 0.5383], ["N", 0.3312, 0.4974, 0.5396], ["N", 0.4989, 0.8327, 0.5368], ["N", 0.5014, 0.3327, 0.5367], ["N", 0.6636, 0.6649, 0.5395], ["N", 0.8317, 0.9954, 0.5377], ["N", 0.6684, 0.1664, 0.5392], ["N", 0.834, 0.5031, 0.5384], ["N", 0.0022, 0.8356, 0.5376], ["N", 0.0006, 0.3331, 0.5371], ["Ga", 0.1665, 0.6667, 0.5], ["Ga", 0.3333, 0.9997, 0.4995], ["Ga", 0.1663, 0.1664, 0.4999], ["Ga", 0.3327, 0.4992, 0.5003], ["Ga", 0.5002, 0.8331, 0.4991], ["Ga", 0.5003, 0.3336, 0.499], ["Ga", 0.6667, 0.6667, 0.5005], ["Ga", 0.8332, 0.9989, 0.4997], ["Ga", 0.6674, 0.1668, 0.4999], ["Ga", 0.8339, 0.5014, 0.5], ["Ga", 1.0, 0.8339, 0.4998], ["Ga", 0.0004, 0.3335, 0.4995], ["N", 0.0, 0.5, 0.4872], ["N", 0.1667, 0.8333, 0.4872], ["N", 0.0, 0.0, 0.4872], ["N", 0.1667, 0.3333, 0.4872], ["N", 0.3333, 0.6667, 0.4872], ["N", 0.3333, 0.1667, 0.4872], ["N", 0.5, 0.5, 0.4872], ["N", 0.6667, 0.8333, 0.4872], ["N", 0.5, 0.0, 0.4872], ["N", 0.6667, 0.3333, 0.4872], ["N", 0.8333, 0.6667, 0.4872], ["N", 0.8333, 0.1667, 0.4872], ["Ga", 0.0, 0.5, 0.4488], ["Ga", 0.1667, 0.8333, 0.4488], ["Ga", 0.0, 0.0, 0.4488], ["Ga", 0.1667, 0.3333, 0.4488], ["Ga", 0.3333, 0.6667, 0.4488], ["Ga", 0.3333, 0.1667, 0.4488], ["Ga", 0.5, 0.5, 0.4488], ["Ga", 0.6667, 0.8333, 0.4488], ["Ga", 0.5, 0.0, 0.4488], ["Ga", 0.6667, 0.3333, 0.4488], ["Ga", 0.8333, 0.6667, 0.4488], ["Ga", 0.8333, 0.1667, 0.4488], ["N", 0.1667, 0.6667, 0.4362], ["N", 0.3333, 1.0, 0.4362], ["N", 0.1667, 0.1667, 0.4362], ["N", 0.3333, 0.5, 0.4362], ["N", 0.5, 0.8333, 0.4362], ["N", 0.5, 0.3333, 0.4362], ["N", 0.6667, 0.6667, 0.4362], ["N", 0.8333, 1.0, 0.4362], ["N", 0.6667, 0.1667, 0.4362], ["N", 0.8333, 0.5, 0.4362], ["N", 0.0, 0.8333, 0.4362], ["N", 1.0, 0.3333, 0.4362], ["Ga", 0.1667, 0.6667, 0.3978], ["Ga", 0.3333, 1.0, 0.3978], ["Ga", 0.1667, 0.1667, 0.3978], ["Ga", 0.3333, 0.5, 0.3978], ["Ga", 0.5, 0.8333, 0.3978], ["Ga", 0.5, 0.3333, 0.3978], ["Ga", 0.6667, 0.6667, 0.3978], ["Ga", 0.8333, 1.0, 0.3978], ["Ga", 0.6667, 0.1667, 0.3978], ["Ga", 0.8333, 0.5, 0.3978], ["Ga", 0.0, 0.8333, 0.3978], ["Ga", 1.0, 0.3333, 0.3978], ["N", 0.0, 0.5, 0.3853], ["N", 0.1667, 0.8333, 0.3853], ["N", 0.0, 0.0, 0.3853], ["N", 0.1667, 0.3333, 0.3853], ["N", 0.3333, 0.6667, 0.3853], ["N", 0.3333, 0.1667, 0.3853], ["N", 0.5, 0.5, 0.3853], ["N", 0.6667, 0.8333, 0.3853], ["N", 0.5, 0.0, 0.3853], ["N", 0.6667, 0.3333, 0.3853], ["N", 0.8333, 0.6667, 0.3853], ["N", 0.8333, 0.1667, 0.3853], ["Ga", 0.0, 0.5, 0.3468], ["Ga", 0.1667, 0.8333, 0.3468], ["Ga", 0.0, 0.0, 0.3468], ["Ga", 0.1667, 0.3333, 0.3468], ["Ga", 0.3333, 0.6667, 0.3468], ["Ga", 0.3333, 0.1667, 0.3468], ["Ga", 0.5, 0.5, 0.3468], ["Ga", 0.6667, 0.8333, 0.3468], ["Ga", 0.5, 0.0, 0.3468], ["Ga", 0.6667, 0.3333, 0.3468], ["Ga", 0.8333, 0.6667, 0.3468], ["Ga", 0.8333, 0.1667, 0.3468], ["N", 0.1667, 0.6667, 0.3343], ["N", 0.3333, 1.0, 0.3343], ["N", 0.1667, 0.1667, 0.3343], ["N", 0.3333, 0.5, 0.3343], ["N", 0.5, 0.8333, 0.3343], ["N", 0.5, 0.3333, 0.3343], ["N", 0.6667, 0.6667, 0.3343], ["N", 0.8333, 1.0, 0.3343], ["N", 0.6667, 0.1667, 0.3343], ["N", 0.8333, 0.5, 0.3343], ["N", 0.0, 0.8333, 0.3343], ["N", 1.0, 0.3333, 0.3343], ["H", 0.3333, 1.0, 0.3142], ["H", 0.1667, 0.1667, 0.3142], ["H", 0.3333, 0.5, 0.3142], ["H", 0.5, 0.8333, 0.3142], ["H", 0.6667, 0.6667, 0.3142], ["H", 0.6667, 0.1667, 0.3142], ["H", 0.8333, 0.5, 0.3142], ["H", 0.0, 0.8333, 0.3142], ["H", 1.0, 0.3333, 0.3142], ["Ga", 0.9991, 0.5021, 0.0009], ["Ga", 0.1646, 0.8307, 0.0003], ["Ga", 0.9983, 0.002, 0.9969], ["Ga", 0.1712, 0.3377, 0.9982], ["Ga", 0.3339, 0.6609, 0.9987], ["Ga", 0.3372, 0.1703, 0.0001], ["Ga", 0.5016, 0.4958, 0.0008], ["Ga", 0.6656, 0.8349, 0.9998], ["Ga", 0.4994, 0.9999, 0.001], ["Ga", 0.6654, 0.3321, 0.0018], ["Ga", 0.8336, 0.6661, 0.9992], ["Ga", 0.8319, 0.1668, 0.0029], ["N", 0.1708, 0.6664, 0.0127], ["N", 0.3315, 0.9989, 0.0117], ["N", 0.1653, 0.1669, 0.0105], ["N", 0.3362, 0.4981, 0.0129], ["N", 0.4967, 0.8298, 0.0124], ["N", 0.5, 0.3319, 0.015], ["N", 0.6682, 0.669, 0.0112], ["N", 0.8351, 0.9989, 0.0127], ["N", 0.6646, 0.1661, 0.0143], ["N", 0.8319, 0.5006, 0.0133], ["N", 0.9989, 0.8373, 0.0118], ["N", 0.0022, 0.3352, 0.0117], ["Ga", 0.1682, 0.667, 0.0507], ["Ga", 0.3331, 0.0001, 0.0505], ["Ga", 0.1659, 0.1665, 0.0497], ["Ga", 0.3337, 0.4997, 0.0507], ["Ga", 0.499, 0.8322, 0.0506], ["Ga", 0.4999, 0.3332, 0.0519], ["Ga", 0.6671, 0.667, 0.0503], ["Ga", 0.8343, 0.999, 0.0508], ["Ga", 0.6659, 0.1668, 0.0517], ["Ga", 0.8329, 0.5003, 0.0511], ["Ga", 0.9995, 0.8346, 0.0502], ["Ga", 0.0013, 0.3343, 0.0506], ["N", 0.0, 0.5, 0.0635], ["N", 0.1667, 0.8333, 0.0635], ["N", 0.0, 0.0, 0.0635], ["N", 0.1667, 0.3333, 0.0635], ["N", 0.3333, 0.6667, 0.0635], ["N", 0.3333, 0.1667, 0.0635], ["N", 0.5, 0.5, 0.0635], ["N", 0.6667, 0.8333, 0.0635], ["N", 0.5, 0.0, 0.0635], ["N", 0.6667, 0.3333, 0.0635], ["N", 0.8333, 0.6667, 0.0635], ["N", 0.8333, 0.1667, 0.0635], ["Ga", 0.0, 0.5, 0.102], ["Ga", 0.1667, 0.8333, 0.102], ["Ga", 0.0, 0.0, 0.102], ["Ga", 0.1667, 0.3333, 0.102], ["Ga", 0.3333, 0.6667, 0.102], ["Ga", 0.3333, 0.1667, 0.102], ["Ga", 0.5, 0.5, 0.102], ["Ga", 0.6667, 0.8333, 0.102], ["Ga", 0.5, 0.0, 0.102], ["Ga", 0.6667, 0.3333, 0.102], ["Ga", 0.8333, 0.6667, 0.102], ["Ga", 0.8333, 0.1667, 0.102], ["N", 0.1667, 0.6667, 0.1145], ["N", 0.3333, 1.0, 0.1145], ["N", 0.1667, 0.1667, 0.1145], ["N", 0.3333, 0.5, 0.1145], ["N", 0.5, 0.8333, 0.1145], ["N", 0.5, 0.3333, 0.1145], ["N", 0.6667, 0.6667, 0.1145], ["N", 0.8333, 1.0, 0.1145], ["N", 0.6667, 0.1667, 0.1145], ["N", 0.8333, 0.5, 0.1145], ["N", 0.0, 0.8333, 0.1145], ["N", 1.0, 0.3333, 0.1145], ["Ga", 0.1667, 0.6667, 0.1529], ["Ga", 0.3333, 1.0, 0.1529], ["Ga", 0.1667, 0.1667, 0.1529], ["Ga", 0.3333, 0.5, 0.1529], ["Ga", 0.5, 0.8333, 0.1529], ["Ga", 0.5, 0.3333, 0.1529], ["Ga", 0.6667, 0.6667, 0.1529], ["Ga", 0.8333, 1.0, 0.1529], ["Ga", 0.6667, 0.1667, 0.1529], ["Ga", 0.8333, 0.5, 0.1529], ["Ga", 0.0, 0.8333, 0.1529], ["Ga", 1.0, 0.3333, 0.1529], ["N", 0.0, 0.5, 0.1655], ["N", 0.1667, 0.8333, 0.1655], ["N", 0.0, 0.0, 0.1655], ["N", 0.1667, 0.3333, 0.1655], ["N", 0.3333, 0.6667, 0.1655], ["N", 0.3333, 0.1667, 0.1655], ["N", 0.5, 0.5, 0.1655], ["N", 0.6667, 0.8333, 0.1655], ["N", 0.5, 0.0, 0.1655], ["N", 0.6667, 0.3333, 0.1655], ["N", 0.8333, 0.6667, 0.1655], ["N", 0.8333, 0.1667, 0.1655], ["Ga", 0.0, 0.5, 0.2039], ["Ga", 0.1667, 0.8333, 0.2039], ["Ga", 0.0, 0.0, 0.2039], ["Ga", 0.1667, 0.3333, 0.2039], ["Ga", 0.3333, 0.6667, 0.2039], ["Ga", 0.3333, 0.1667, 0.2039], ["Ga", 0.5, 0.5, 0.2039], ["Ga", 0.6667, 0.8333, 0.2039], ["Ga", 0.5, 0.0, 0.2039], ["Ga", 0.6667, 0.3333, 0.2039], ["Ga", 0.8333, 0.6667, 0.2039], ["Ga", 0.8333, 0.1667, 0.2039], ["N", 0.1667, 0.6667, 0.2165], ["N", 0.3333, 1.0, 0.2165], ["N", 0.1667, 0.1667, 0.2165], ["N", 0.3333, 0.5, 0.2165], ["N", 0.5, 0.8333, 0.2165], ["N", 0.5, 0.3333, 0.2165], ["N", 0.6667, 0.6667, 0.2165], ["N", 0.8333, 1.0, 0.2165], ["N", 0.6667, 0.1667, 0.2165], ["N", 0.8333, 0.5, 0.2165], ["N", 0.0, 0.8333, 0.2165], ["N", 1.0, 0.3333, 0.2165], ["H", 0.3333, 1.0, 0.2365], ["H", 0.1667, 0.1667, 0.2365], ["H", 0.3333, 0.5, 0.2365], ["H", 0.5, 0.8333, 0.2365], ["H", 0.6667, 0.6667, 0.2365], ["H", 0.6667, 0.1667, 0.2365], ["H", 0.8333, 0.5, 0.2365], ["H", 0.0, 0.8333, 0.2365], ["H", 1.0, 0.3333, 0.2365], ["O", 0.1798, 0.3196, 0.6587], ["O", 0.0714, 0.8695, 0.6369], ["O", 0.963, 0.3302, 0.6811], ["Ga", 0.5579, 0.4006, 0.6599], ["O", 0.5979, 0.1203, 0.8271], ["P", 0.6565, 0.3505, 0.7106], ["O", 0.1886, 0.3634, 0.9624], ["O", 0.1136, 0.4906, 0.6278], ["O", 0.4715, 0.9607, 0.5874], ["O", 0.4978, 0.9372, 0.8841], ["Ga", 0.0193, 0.3148, 0.6463], ["O", 0.1952, 0.1122, 0.8169], ["O", 0.3348, 0.2816, 0.8785], ["O", 0.954, 0.1685, 0.9257], ["O", 0.2686, 0.1163, 0.7293], ["Ga", 0.9956, 0.7607, 0.6079], ["O", 0.9124, 0.0289, 0.8636], ["O", 0.8637, 0.4843, 0.6732], ["O", 0.3427, 0.6238, 0.9634], ["O", 0.1775, 0.9957, 0.773], ["O", 0.9507, 0.5916, 0.6222], ["O", 0.0058, 0.967, 0.7359], ["O", 0.2325, 0.772, 0.6442], ["P", 0.8226, 0.1785, 0.9161], ["O", 0.5292, 0.0022, 0.965], ["O", 0.1604, 0.5071, 0.9276], ["O", 0.4797, 0.4386, 0.5862], ["O", 0.5195, 0.3334, 0.9257], ["P", 0.9781, 0.4724, 0.6156], ["P", 0.3581, 0.8901, 0.8981], ["P", 0.7183, 0.0795, 0.8199], ["O", 0.3572, 0.5757, 0.6574], ["O", 0.386, 0.1776, 0.587], ["P", 0.4366, 0.8037, 0.7091], ["O", 0.2358, 0.7624, 0.8828], ["Ga", 0.1724, 0.6635, 0.9142], ["O", 0.67, 0.9387, 0.8332], ["O", 0.013, 0.6665, 0.9248], ["P", 0.9362, 0.9226, 0.8806], ["O", 0.5703, 0.3001, 0.7345], ["O", 0.1274, 0.2891, 0.5866], ["O", 0.7279, 0.518, 0.7084], ["O", 0.052, 0.2963, 0.8708], ["O", 0.2813, 0.7302, 0.697], ["O", 0.3326, 0.0125, 0.9017], ["P", 0.272, 0.1041, 0.7945], ["P", 0.6648, 0.0084, 0.9567], ["Ga", 0.3318, 0.9968, 0.6028], ["P", 0.8188, 0.5943, 0.6826], ["O", 0.374, 0.2418, 0.7802], ["P", 0.4892, 0.8275, 0.5981], ["O", 0.6072, 0.5536, 0.8892], ["O", 0.8159, 0.778, 0.8745], ["O", 0.9954, 0.5356, 0.9659], ["Ga", 0.2779, 0.1015, 0.8777], ["O", 0.3771, 0.2029, 0.9651], ["O", 0.129, 0.7999, 0.965], ["Ga", 0.3757, 0.7494, 0.6587], ["O", 0.9837, 0.1554, 0.6263], ["O", 0.1584, 0.854, 0.7351], ["O", 0.3461, 0.8202, 0.925], ["Ga", 0.3933, 0.2758, 0.7455], ["O", 0.1706, 0.8634, 0.5866], ["O", 0.7991, 0.1368, 0.8861], ["Ga", 0.442, 0.4055, 0.9022], ["O", 0.4713, 0.9074, 0.7295], ["O", 0.7934, 0.1373, 0.9679], ["O", 0.5141, 0.3263, 0.6267], ["Ga", 0.5186, 0.8493, 0.8552], ["P", 0.6445, 0.6542, 0.8661], ["P", 0.0158, 0.0654, 0.931], ["O", 0.8543, 0.7193, 0.586], ["O", 0.7609, 0.1035, 0.7927], ["P", 0.1422, 0.9832, 0.7418], ["O", 0.6453, 0.341, 0.5857], ["O", 0.16, 0.125, 0.9225], ["O", 0.6884, 0.0346, 0.9264], ["O", 0.2048, 0.9156, 0.6799], ["O", 0.4903, 0.8316, 0.6271], ["P", 0.5148, 0.331, 0.9551], ["O", 0.8626, 0.152, 0.5849], ["O", 0.6534, 0.6126, 0.8395], ["O", 0.664, 0.8733, 0.9639], ["O", 0.3301, 0.0262, 0.6372], ["O", 0.453, 0.6701, 0.7179], ["O", 0.9428, 0.7294, 0.6892], ["O", 0.9871, 0.4704, 0.5851], ["O", 0.0266, 0.55, 0.7105], ["P", 0.3371, 0.5198, 0.7284], ["O", 0.3629, 0.6978, 0.5862], ["P", 0.3012, 0.4393, 0.6726], ["O", 0.3974, 0.8749, 0.8325], ["P", 0.9185, 0.1765, 0.8644], ["O", 0.3718, 0.4853, 0.9263], ["O", 0.7148, 0.5814, 0.6615], ["P", 0.2694, 0.4951, 0.9445], ["O", 0.081, 0.9516, 0.8751], ["O", 0.2394, 0.5171, 0.7476], ["O", 0.5565, 0.7265, 0.8711], ["O", 0.5249, 0.4675, 0.9662], ["O", 0.6263, 0.8515, 0.586], ["Ga", 0.1308, 0.7618, 0.7052], ["P", 0.9935, 0.1566, 0.5969], ["O", 0.8676, 0.3328, 0.6272], ["P", 0.5124, 0.3294, 0.5973], ["O", 0.5173, 0.8482, 0.6823], ["P", 0.9977, 0.6664, 0.9545], ["O", 0.8649, 0.669, 0.9632], ["O", 0.5862, 0.2924, 0.6841], ["O", 0.8467, 0.1864, 0.8389], ["O", 0.4167, 0.403, 0.6758], ["O", 0.2528, 0.4495, 0.7008], ["O", 0.9124, 0.9402, 0.9111], ["O", 0.002, 0.0272, 0.587], ["O", 0.3838, 0.085, 0.8503], ["O", 0.8289, 0.3085, 0.9226], ["P", 0.432, 0.026, 0.8291], ["O", 0.9784, 0.0126, 0.9595], ["P", 0.2057, 0.8933, 0.651], ["P", 0.9259, 0.4256, 0.6951], ["O", 0.6402, 0.321, 0.9661], ["O", 0.3728, 0.0388, 0.802], ["O", 0.42, 0.4439, 0.7334], ["O", 0.7881, 0.3295, 0.7125]]}, "definitions": "The barrier for holes is the channel's valence edge less the insulator's, and that for electrons is the insulator's conduction edge less the channel's. By our own rule, the glass's valence edge passes over one filled level for every 20 anions, which in oxides usually puts it 0.2 to 0.7 eV under the highest, and with nitrogen can put it further. Its conduction edge passes over up to as many empty levels that are spread over fewer than ten atoms.", "run_times": ["r²SCAN and HSE06 on the channel's crystal (4 atoms): 11 s on 16 vCPUs (Intel Xeon).", "melt, quench and vibrations of the glass with PET-MAD, 6 runs (115 atoms): 1,329 to 2,860 s each on 4 vCPUs (AMD EPYC, Intel Xeon).", "r²SCAN relaxation of the glass in the DFT code, 6 runs (115 atoms): 290 to 589 s each on 16 vCPUs (Intel Xeon).", "levels of the glass in the DFT code, once with HSE06 and twice with dielectric-dependent PBE0, 6 runs (115 atoms): 398 to 894 s each on 16 vCPUs (Intel Xeon).", "melt and quench of the insulator on the channel with PET-MAD, 10 runs (292 atoms): 1,514 to 2,509 s each on 16 vCPUs (AMD EPYC).", "r²SCAN relaxation of the stack in the DFT code, 10 runs (382 atoms): 618 to 1,331 s each on 16 vCPUs (Intel Xeon)."]}